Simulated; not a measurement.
{"formula": "LaSc2", "space_group": "P-3m1", "property": "magnetic ground state among collinear orders", "method": {"name": "r²SCAN", "program": "dft", "known_error": "On metals with no moment on V to Ni or in an f shell in our tests, it told rightly whether a magnet has a net moment or is an antiferromagnet in 4 of 7, gave moments to 7 of 18 that have no magnetic order, and made weak magnets' moments several times too large. Its competing phases and elements may have used any of our builds. Put on one zero, their energies agreed within 0.13 meV per atom in nine of ten, but about one magnetic run in fifty ended in another state."}, "notes": ["The moments are spins alone, and a site's is that within a sphere whose radius is about 0.4 of its atom's shortest bond.", "A label such as Sc1 counts that element's sites, in the structure's order.", "The polarisation is averaged over about 0.1 eV.", "r²SCAN can give a metal moments that are too large, or that the real one lacks, and can choose the wrong order."], "caution": "Some of these results are doubtful; see the notes after them.", "values": {"magnetic_order": "ferromagnetic", "kind_of_order_is_decided_in_this_method": true, "net_moment_μB_per_formula_unit": 0.7, "magnetisation_T": 0.095, "site_moments_μB": {"La": -0.08, "Sc1": 0.39, "Sc2": 0.12}, "spin_polarisation_at_fermi_level_percent": 6, "list_of_orders": [{"order": "parallel spins", "energy_meV_per_magnetic_atom": 0}, {"order": "spins opposed in none of the Sc1–Sc1 pairs at 3.31 Å, none at 4.76 Å and all at 14.45 Å", "energy_meV_per_magnetic_atom": 0.9}, {"order": "spins opposed in all of the Sc1–Sc1 pairs at 3.31 Å, all at 4.76 Å and none at 14.45 Å", "energy_meV_per_magnetic_atom": 3.7}, {"order": "spins opposed in all of the Sc1–Sc1 pairs at 3.31 Å, all at 4.76 Å and all at 14.45 Å", "energy_meV_per_magnetic_atom": 6.4}]}, "structure": {"cell": {"a": 3.419, "c": 16.974}, "sites": [["La", "2d", "1/3", "2/3", 0.104], ["Sc", "2d", "1/3", "2/3", 0.4218], ["Sc", "2d", "1/3", "2/3", 0.7296]], "relaxed_in": "r²SCAN", "starting_structure": "a calculated one from the Alexandria database"}, "ground_state": {"method": "r²SCAN", "program": "dft", "energy_above_hull_meV_per_atom": 77}, "notes_on_the_results": {"notes": ["By their coarse meshes of k-points, the list's energies can be several meV off.", "This is the lowest state found from ten collinear starts. The list's distances and energies, per magnetic atom, are from rougher runs with fewer k-points, on the structure relaxed from parallel spins. With the full k-points, and relaxed only where that promised a gain, the best other state lies 5.6 meV per magnetic atom higher. The list leaves out further states, from +23 up. The atoms that count as magnetic here are half of the Sc."]}}